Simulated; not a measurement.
{"formula": "AgCu2PS4", "space_group": "I-42m", "property": "self-trapping of a carrier as a small polaron", "of": {"carrier": "hole"}, "method": {"name": "r²SCAN supercell at one k-point, searched from several distortions in PBEsol, with the carrier's self-interaction avoided by taking its energy from an orbital of the distorted, neutral cell and its forces from a run with a twentieth of it", "program": "VASP 6.6.1, with our DFT code for the permittivities", "known_error": "In 34 cases in oxides and halides, of which only three were free holes, it agreed with measurement on whether a carrier traps itself."}, "notes": ["A starting distortion around a single atom was calculated for Cu and S, and for no other element.", "The remaining notes are on the crystal's structure and ground state.", "r²SCAN puts Cu's and Ag's filled d levels too high, so such a compound's gap is typically 0.6 to 1.1 eV too narrow, and can close."], "caution": "Some of these results are doubtful; see the notes after them.", "structure": {"cell": {"a": 5.503, "c": 9.73}, "sites": [["Ag", "2a", 0, 0, 0], ["Cu", "4d", 0, 0.5, 0.25], ["P", "2b", 0, 0, 0.5], ["S", "8i", 0.2139, 0.2139, 0.3722]], "relaxed_in": "r²SCAN", "starting_structure": "a calculated one from the Alexandria database"}, "values": {"trapping_energy_eV": 0.0}, "ground_state": {"method": "r²SCAN", "program": "our DFT code", "energy_above_hull_meV_per_atom": 0, "magnetic_order": "none"}, "notes_on_the_results": {"notes": ["The supercell has 48 atoms, and its images lie 10.0 Å apart. In that cell, at one mean-value k-point, away from Γ, VASP relaxed five starting distortions with PBEsol, in which none bound the hole, and then the likeliest of them with r²SCAN. In r²SCAN, at that k-point, the undistorted cell's highest filled orbital is 44% on Cu, 38% on S and 18% on Ag, counting only what lies within spheres about the atoms.", "No self-trapped hole was found. From the likeliest starting structure it spread too far to count as localised in both functionals, even when the forces that it exerts on the atoms were artificially increased. So the trapping energy is given as 0. A large polaron, wider than the cell, isn't ruled out.", "Another form of this crystal is 2 meV per atom lower, so this one may be unstable to a distortion that this supercell can't hold."]}, "run_times": {"this_property": ["Our DFT code, r²SCAN single point (8 atoms, 75 k-points): 4 s on 4 vCPUs (AMD EPYC).", "Our DFT code, r²SCAN DFPT Γ-point phonons, permittivity and Born charges with their ground state (8 atoms, 5×5×5 k-mesh, further k-points of its own for the field's response): 34 s on 16 vCPUs (AMD EPYC).", "pydefect, finite-size charge corrections, 2 runs: 2 to 3 s each on 4 vCPUs (AMD EPYC)."]}}